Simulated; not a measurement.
{"formula": "NaHf2(AsO4)3", "space_group": "R-3c", "property": "vacancy", "of": {"defect": "Na vacancy", "charge": 0}, "method": {"name": "r²SCAN supercell, relaxed in a fixed cell", "program": "dft", "known_error": "In 25 pure metals the vacancy's energy was 0.3 eV from the measured one on average and up to 1.1 eV off, and five vacancies other than O's in compounds with a gap were 0.2 to 1.1 eV too low; no alloy or metallic compound was checked, and of magnetic compounds only two oxides, whose O vacancies were 0.3 and 0.9 eV too high."}, "notes": ["It is in a supercell of 108 atoms that repeats every 9.3 Å.", "In the compound the chemical potential of Na is at most its element's, and wherever it is lower, the vacancy costs less by as much.", "Only the neutral defect was calculated, though in a crystal with a gap a charged one may cost less.", "The values leave out spin–orbit coupling.", "The remaining notes are on the crystal's structure and ground state.", "The gap in r²SCAN is typically 20 to 30% too narrow, by our tests."], "caution": "Some of these results are doubtful; see the notes after them.", "values": {"formation_energy_with_its_atom_put_in_its_element_eV": 5.72, "the_same_with_no_atom_moved_eV": 6.03, "element_as": "bcc Na (space group Im-3m)", "change_of_net_moment_muB": null}, "structure": {"cell": {"a": 9.168, "c": 22.932}, "sites": [["Na", "6b", 0, 0, 0], ["Hf", "12c", 0, 0, 0.1426], ["As", "18e", 0.2909, 0, 0.25], ["O", "36f", 0.0111, 0.1923, 0.1902], ["O", "36f", 0.0227, 0.1838, 0.9166]], "relaxed_in": "r²SCAN", "starting_structure": "a calculated one from the Materials Cloud three-dimensional crystals database, as copied in the data set Massive Atomic Diversity"}, "ground_state": {"method": "r²SCAN", "program": "dft", "energy_above_hull_meV_per_atom": 0, "magnetic_order": "none"}, "notes_on_the_results": {"notes": ["Relaxing moves the nearest atoms: 6 O by 0.07 to 0.22 Å outwards.", "It has a moment of 0.54 μB. This cell's electrons don't divide between the spins in whole numbers, as a lone defect's would, so its moment is unsure. The crystal's gap in r²SCAN is 4.97 eV, and the vacancy leaves 1.0 holes in the valence band or near it. Electrons or holes crowd the band of so small a cell, and an estimate of that, 0.07 eV, has been taken off the energy.", "Many real oxides, nitrides and halides trap a hole on one or two anions beside a cation's vacancy, and a functional without exact exchange tends to spread it. So such a vacancy's empty levels may lie much deeper in the gap, and nothing here shows that it is a shallow acceptor.", "A learned potential (PET-OMat) gave DFT its first guess, and found no other low minimum by pushing the atoms around this vacancy."]}, "run_times": {"this_property": ["The learned potential PET-OMat, relaxations of a supercell with a vacancy (107 atoms, 1 defect position): 7.8 min on 16 vCPUs (AMD EPYC).", "r²SCAN relaxation in a fixed cell, 3 runs (6 k-points): from 39 s (108 atoms, 6 steps) to 1.8 min (107 atoms, spin-polarised, 7 steps) on 16 vCPUs (AMD EPYC), summing to 3.2 min.", "r²SCAN single point, 4 runs (107 atoms, spin-polarised): from 33 s (6 k-points) to 55 s (9 k-points) on 16 vCPUs (AMD EPYC), summing to 2.9 min.", "r²SCAN single point, 2 runs (36 atoms): 14 s (3×3×3 k-mesh) and 16 s (18 k-points) on 4 vCPUs (AMD EPYC).", "Together these used 3.7 vCPU-hours.", "Its runs, timed or not, include those on the perfect crystal, but not any shared ones behind its element's energy."]}}